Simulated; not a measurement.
{"material": "amorphous SiO₂/largely crystalline HfO₂ with an oxide layer of Ta, at 3.6×10¹⁴ cations/cm²", "family": "thinner and thicker dipole layers between amorphous silica and largely crystalline hafnia", "design": {"dopant": "Ta", "codopant": null, "share": 50, "cations": 4}, "added_cations_1e14_per_cm2": {"Ta": 3.63}, "method": "Learned potentials made this structure. NEP89 quenched the two films, and PET-MAD relaxed them, and then, with every mass set to 25 u, melted the middle of the stack at 5000 K, held it at 3200 K for 4.5 ps, cooled it to 1400 K in 9 ps and then to 100 K, and relaxed it. r²SCAN at 500 eV (PAW, Γ point, dipole correction) then relaxed it for up to 12 steps, towards 0.12 eV/Å. Atoms tagged 0 stayed where the potentials put them, and those tagged 2 moved as one body. The undoped stacks' and crystalline oxides' values were calculated beforehand in the DFT code, with the same PAW files. A threshold shift is the vacuum step of a blank, which is the same stack with a layer of HfO₂, less this stack's. The blank's layer has as many cations as this one. What HSE06 adds to the blank is taken from a blank with eight. No cell was tested for whether bonds still join the silica to the hafnia.", "check_against_measurements": "At this dose the method failed its check. With La, Al and Y, mean shifts from the blank were 0.165 V off, where predicting no shift gives 0.166, though the three came out in the measured order. From the stack with no layer, which wasn't the check's zero, they were 0.05 V off. The measured values were interpolated or scaled from other doses, and the other elements and quantities are unchecked at this one. Measured with Ta alone, in other stacks: about +0.1 V from a cap of unknown dose (Sato et al., VLSI Symposium 2008).", "limits": "There is no silicon channel, gate metal or fixed charge, and the layer was put at the interface by hand. The potentials have no explicit long-range electrostatics. PET-MAD's energies favour large dipoles more than r²SCAN's do, so it probably exaggerates differences between layers. The slab's free faces can set its gap. The melt's height is fixed by an assumed volume for each oxide, which the added thickness mostly repeats.", "note": "This is one small glass. Its step scatters from glass to glass by 0.6 to 1.2 V, depending on the layer, so only the mean of many is a prediction. A state's shares are as the DFT code divides it among the atoms, and another division would give other shares.", "zero_of_the_shifts": "The blank only adds HfO₂ to HfO₂, which should shift nothing, yet its vacuum step lies 0.21 ± 0.05 V from that of the stack with no layer, for an unknown cause. So the zero of these shifts is unsure by about that much, and those from the blank were mostly more negative than the measured ones.", "threshold_shift_of_all_cells_V": {"mean": -0.264, "standard_error": 0.068, "cells": 128, "mean_from_the_stack_with_no_layer": -0.051}, "r2SCAN": {"vacuum_step_hafnia_less_silica_eV": 1.205, "slab_gap_eV": 2.13, "highest_filled_state_shares": {"O": 0.96, "Si": 0.0, "Hf": 0.04, "Ta": 0.0}, "lowest_empty_state_shares": {"O": 0.54, "Si": 0.46, "Hf": 0.0, "Ta": 0.0}, "threshold_shift_V": -1.869, "largest_force_left_eV_per_angstrom": 0.106, "dopants": {"Ta": {"effective_coordination_number": 4.5, "oxygen_bond_angstrom": 1.905, "share_of_its_oxygens_on_Si": 0.0, "share_of_its_oxygens_on_Hf": 0.89}}, "Si_O_Si_bridges": 44, "oxygens_on_one_Si": 7, "O_O_bonds": 0}, "structure_from_the_learned_potentials": {"cell_angstrom": [10.5, 10.5, 28.0], "elements": "O Si Si O Si Si O O O O O O O O Si Si O Si O O Si O Si O O O O O O O O O Si Si Si Si O Si O O O O O O O O O Si Si Si O O Si O Si Si Si O O Si O Si O O O O O O O O Si O O O O Hf O Hf Hf O O Hf O O Hf O O O O O O O O O Hf O O O O Hf Hf O Hf Hf Hf O O Hf O Hf O O Hf Hf Hf O Hf O Hf Hf O Hf O O O O O O O O O O O O Hf O O Hf O O Hf Hf O O Ta O O Ta O O O O Ta O O O O Ta", "tags": "00111101010010011110101010000111100000111001111110000100010111100000100121211221211121122222111212121221122221222221121211111112212111122221121211111111111111", "positions_angstrom": [[3.792, 8.636, 7.58], [7.759, 6.128, 5.847], [8.944, 0.909, 8.796], [3.973, 10.276, 14.998], [10.402, 8.786, 8.792], [2.028, 9.551, 11.015], [2.529, 9.743, 5.651], [4.056, 5.219, 9.755], [0.84, 8.974, 7.454], [9.723, 7.326, 8.956], [9.82, 1.981, 7.982], [0.315, 0.647, 5.962], [0.645, 9.247, 10.158], [5.934, 2.507, 5.556], [5.158, 8.145, 8.321], [5.692, 0.331, 11.62], [8.08, 3.262, 11.648], [3.146, 1.177, 9.02], [2.988, 2.496, 9.963], [5.305, 6.587, 7.939], [0.916, 10.345, 16.845], [7.894, 6.068, 7.458], [4.846, 5.24, 11.175], [7.062, 10.428, 5.51], [6.582, 2.969, 9.562], [6.581, 5.103, 5.398], [7.075, 1.338, 7.708], [5.059, 8.904, 5.273], [7.426, 7.683, 5.438], [5.196, 8.3, 9.889], [2.868, 8.17, 11.151], [6.15, 0.362, 10.032], [7.477, 4.075, 10.404], [0.003, 4.905, 5.985], [1.467, 10.311, 6.735], [2.9, 5.617, 5.78], [6.392, 8.9, 7.578], [5.436, 4.038, 5.864], [4.189, 3.983, 11.913], [3.518, 8.219, 16.566], [8.8, 1.214, 10.318], [0.161, 3.307, 5.832], [8.515, 2.015, 5.659], [6.436, 5.166, 10.898], [1.376, 0.674, 15.5], [1.915, 10.159, 12.484], [2.183, 2.334, 12.553], [8.359, 1.674, 11.86], [6.028, 1.578, 8.988], [7.073, 1.446, 6.09], [10.377, 5.223, 7.584], [4.625, 1.343, 8.288], [3.629, 8.592, 5.944], [8.663, 4.836, 9.588], [6.535, 8.962, 5.939], [9.963, 1.967, 6.362], [4.356, 5.309, 8.203], [4.171, 4.7, 15.906], [9.2, 5.596, 5.264], [3.394, 2.605, 11.58], [2.995, 10.417, 10.01], [4.469, 8.119, 11.323], [9.171, 9.878, 8.476], [1.372, 5.433, 5.312], [4.016, 4.548, 5.193], [2.956, 5.472, 7.405], [5.168, 4.098, 7.479], [2.117, 0.875, 7.809], [9.453, 1.496, 12.97], [3.246, 7.139, 5.372], [9.157, 5.873, 8.437], [7.053, 0.825, 12.305], [4.254, 7.408, 22.807], [4.772, 0.976, 18.942], [0.756, 10.222, 22.763], [6.215, 7.941, 18.519], [4.3, 8.506, 19.126], [0.756, 3.602, 21.273], [4.256, 8.854, 21.285], [4.232, 3.633, 19.045], [6.008, 5.017, 20.791], [0.289, 4.914, 15.96], [7.654, 6.502, 18.621], [4.126, 2.331, 14.307], [4.255, 3.601, 21.275], [4.297, 7.092, 14.434], [1.611, 6.205, 15.175], [6.007, 10.267, 20.801], [0.755, 4.968, 22.748], [7.753, 10.222, 22.762], [7.758, 4.969, 22.748], [2.506, 5.016, 20.792], [7.827, 3.399, 19.156], [10.482, 0.647, 17.912], [4.214, 0.225, 17.296], [7.753, 2.164, 22.804], [2.68, 6.234, 17.927], [7.753, 7.409, 22.806], [0.541, 8.761, 16.846], [6.004, 6.264, 22.378], [2.421, 4.319, 18.598], [4.253, 2.162, 22.806], [0.756, 8.856, 21.288], [9.559, 2.148, 18.676], [5.267, 8.762, 15.149], [2.506, 2.487, 20.99], [9.506, 7.741, 20.996], [7.755, 8.855, 21.286], [9.504, 10.268, 20.806], [5.933, 2.515, 18.513], [6.004, 7.741, 20.995], [2.504, 10.268, 20.803], [9.504, 6.262, 22.378], [9.504, 1.02, 22.387], [2.505, 6.264, 22.378], [6.052, 4.764, 14.081], [8.145, 4.84, 17.685], [0.755, 2.164, 22.802], [9.488, 7.84, 18.254], [6.004, 1.016, 22.384], [1.737, 3.931, 16.821], [9.112, 2.313, 14.764], [10.336, 3.792, 14.464], [2.333, 10.27, 17.758], [0.688, 3.355, 19.181], [10.02, 5.99, 17.632], [7.809, 8.908, 19.168], [9.504, 2.489, 20.992], [4.259, 10.22, 22.759], [7.608, 1.201, 17.866], [4.256, 4.968, 22.748], [6.724, 10.21, 14.942], [8.424, 5.538, 15.679], [0.67, 8.349, 19.258], [2.447, 8.216, 18.369], [9.506, 5.016, 20.79], [6.003, 2.488, 20.991], [7.754, 3.603, 21.273], [2.506, 7.742, 20.996], [5.873, 6.983, 16.59], [2.601, 0.896, 13.951], [2.505, 1.019, 22.385], [6.856, 7.684, 14.125], [0.755, 7.408, 22.807], [5.396, 3.263, 15.222], [4.732, 6.658, 11.913], [8.361, 8.58, 16.728], [6.761, 6.16, 15.078], [9.281, 0.551, 15.661], [5.828, 9.496, 17.139], [5.15, 9.373, 12.159], [7.172, 2.541, 14.852], [7.767, 10.324, 16.447], [9.447, 3.29, 16.991], [6.44, 4.047, 17.014], [4.501, 1.39, 11.806], [5.037, 1.962, 16.698], [3.319, 6.367, 15.848]]}, "structure_after_r2SCAN": {"cell_angstrom": [10.5, 10.5, 28.0], "elements": "O Si Si O Si Si O O O O O O O O Si Si O Si O O Si O Si O O O O O O O O O Si Si Si Si O Si O O O O O O O O O Si Si Si O O Si O Si Si Si O O Si O Si O O O O O O O O Si O O O O Hf O Hf Hf O O Hf O O Hf O O O O O O O O O Hf O O O O Hf Hf O Hf Hf Hf O O Hf O Hf O O Hf Hf Hf O Hf O Hf Hf O Hf O O O O O O O O O O O O Hf O O Hf O O Hf Hf O O Ta O O Ta O O O O Ta O O O O Ta", "tags": "00111101010010011110101010000111100000111001111110000100010111100000100121211221211121122222111212121221122221222221121211111112212111122221121211111111111111", "positions_angstrom": [[3.792, 8.636, 7.58], [7.759, 6.128, 5.847], [9.022, 0.928, 8.889], [3.896, 10.372, 14.98], [10.42, 8.784, 8.81], [2.032, 9.575, 11.052], [2.529, 9.743, 5.651], [4.042, 5.257, 9.751], [0.84, 8.974, 7.454], [9.721, 7.332, 8.937], [9.82, 1.981, 7.982], [0.315, 0.647, 5.962], [0.669, 9.233, 10.167], [5.934, 2.507, 5.556], [5.158, 8.145, 8.321], [5.735, 0.37, 11.617], [8.032, 3.303, 11.663], [3.148, 1.187, 9.027], [3.001, 2.524, 9.936], [5.305, 6.587, 7.939], [0.855, 10.455, 16.893], [7.894, 6.068, 7.458], [4.848, 5.273, 11.172], [7.062, 10.428, 5.51], [6.599, 2.977, 9.538], [6.581, 5.103, 5.398], [7.075, 1.338, 7.708], [5.059, 8.904, 5.273], [7.426, 7.683, 5.438], [5.187, 8.311, 9.884], [2.889, 8.207, 11.181], [6.2, 0.369, 10.024], [7.469, 4.092, 10.394], [0.003, 4.905, 5.985], [1.467, 10.311, 6.735], [2.9, 5.617, 5.78], [6.392, 8.9, 7.578], [5.436, 4.038, 5.864], [4.202, 4.006, 11.891], [3.433, 8.348, 16.602], [8.899, 1.272, 10.397], [0.161, 3.307, 5.832], [8.515, 2.015, 5.659], [6.424, 5.204, 10.824], [1.305, 0.79, 15.545], [1.89, 10.199, 12.503], [2.177, 2.348, 12.491], [8.388, 1.741, 11.938], [6.039, 1.579, 8.982], [7.073, 1.446, 6.09], [10.377, 5.223, 7.584], [4.625, 1.343, 8.288], [3.629, 8.592, 5.944], [8.67, 4.833, 9.579], [6.535, 8.962, 5.939], [9.963, 1.967, 6.362], [4.356, 5.309, 8.203], [4.112, 4.844, 15.872], [9.2, 5.596, 5.264], [3.413, 2.627, 11.561], [2.983, 10.44, 10.024], [4.489, 8.153, 11.341], [9.2, 9.9, 8.535], [1.372, 5.433, 5.312], [4.016, 4.548, 5.193], [2.956, 5.472, 7.405], [5.168, 4.098, 7.479], [2.117, 0.875, 7.809], [9.453, 1.634, 13.073], [3.246, 7.139, 5.372], [9.157, 5.873, 8.437], [7.096, 0.84, 12.308], [4.164, 7.501, 22.834], [4.72, 1.1, 18.972], [0.666, 10.316, 22.79], [6.125, 8.069, 18.565], [4.216, 8.646, 19.15], [0.666, 3.696, 21.3], [4.166, 8.947, 21.312], [4.14, 3.754, 19.054], [5.918, 5.111, 20.818], [0.214, 5.048, 15.992], [7.558, 6.623, 18.63], [4.032, 2.431, 14.316], [4.165, 3.695, 21.302], [4.151, 7.247, 14.439], [1.502, 6.369, 15.206], [5.918, 10.361, 20.828], [0.665, 5.061, 22.774], [7.663, 10.315, 22.789], [7.668, 5.062, 22.775], [2.416, 5.11, 20.819], [7.751, 3.51, 19.174], [10.393, 0.752, 17.935], [4.155, 0.356, 17.346], [7.663, 2.257, 22.83], [2.606, 6.362, 17.964], [7.663, 7.502, 22.833], [0.492, 8.872, 16.893], [5.915, 6.357, 22.404], [2.33, 4.451, 18.646], [4.164, 2.255, 22.833], [0.666, 8.949, 21.315], [9.481, 2.249, 18.724], [5.188, 8.864, 15.198], [2.416, 2.581, 21.017], [9.416, 7.834, 21.023], [7.665, 8.948, 21.313], [9.414, 10.361, 20.833], [5.85, 2.659, 18.532], [5.915, 7.834, 21.022], [2.415, 10.362, 20.83], [9.415, 6.356, 22.405], [9.414, 1.114, 22.414], [2.415, 6.357, 22.404], [5.983, 4.867, 14.079], [8.088, 4.96, 17.74], [0.665, 2.258, 22.829], [9.401, 7.954, 18.294], [5.915, 1.11, 22.411], [1.678, 4.084, 16.843], [9.027, 2.487, 14.873], [10.251, 3.954, 14.479], [2.268, 10.403, 17.799], [0.597, 3.449, 19.192], [9.943, 6.09, 17.68], [7.728, 9.027, 19.176], [9.414, 2.582, 21.019], [4.169, 10.313, 22.786], [7.526, 1.321, 17.877], [4.166, 5.061, 22.775], [6.654, 10.289, 14.97], [8.343, 5.664, 15.722], [0.585, 8.451, 19.287], [2.365, 8.338, 18.417], [9.416, 5.11, 20.817], [5.914, 2.582, 21.018], [7.664, 3.696, 21.3], [2.416, 7.836, 21.022], [5.753, 7.117, 16.62], [2.53, 0.978, 13.996], [2.415, 1.112, 22.412], [6.742, 7.746, 14.16], [0.665, 7.502, 22.834], [5.304, 3.378, 15.236], [4.753, 6.687, 11.913], [8.318, 8.693, 16.743], [6.659, 6.24, 15.14], [9.191, 0.681, 15.674], [5.762, 9.62, 17.18], [5.176, 9.419, 12.138], [7.076, 2.65, 14.846], [7.698, 10.43, 16.476], [9.366, 3.386, 16.994], [6.38, 4.19, 17.009], [4.558, 1.447, 11.756], [4.955, 2.095, 16.722], [3.211, 6.506, 15.872]]}, "run_times": ["melt and quench of 2 cells with the learned potential PET-MAD, 64 runs (158 atoms): 1,997 to 5,531 s each on 4 vCPUs (AMD EPYC, Intel Xeon).", "r²SCAN relaxation, 128 runs (158 atoms): 118 to 1,079 s each on 16 vCPUs (AMD EPYC, Intel Xeon).", "HSE06 single point, 4 runs (158 atoms): 459 to 984 s each on 16 vCPUs (AMD EPYC, Intel Xeon)."]}